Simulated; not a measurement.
{"formula": "MoO3", "space_group": "Pna2_1", "property": "band gap under pressure", "method": {"name": "r²SCAN, from cells of slightly less and more volume with the shape and atoms relaxed, at 0 K", "program": "dft", "known_error": "In our tests of r²SCAN on nine mostly stiff crystals without moments, the gap's dE/d ln V was on average 1.0 eV from the measured one and its dE/dP 7 meV per GPa, though a soft crystal's error per GPa can be many times that."}, "notes": ["The remaining notes are on the crystal's structure and ground state.", "The gap in r²SCAN is typically 20 to 30% too narrow, by our tests."], "caution": "Some of these results are doubtful; see the notes after them.", "structure": {"cell": {"a": 5.587, "b": 5.423, "c": 7.163}, "sites": [["Mo", "4a", 0.0834, 0.006, 0], ["O", "4a", 0.0083, 0.9309, 0.2479], ["O", "4a", 0.1987, 0.2867, 0.4594], ["O", "4a", 0.2488, 0.271, 0.0362]], "relaxed_in": "r²SCAN", "starting_structure": "a calculated one from the Materials Project"}, "values": {"gap_slope_with_pressure_meV_per_GPa": 20.4, "gap_slope_with_log_volume_eV": -0.55, "least_direct_gap_slope_with_log_volume_eV": -0.99, "hydrostatic_bulk_modulus_GPa": 26.9}, "ground_state": {"method": "r²SCAN", "program": "dft", "energy_above_hull_meV_per_atom": 0, "band_gap_eV": 2.19, "magnetic_order": "none"}, "notes_on_the_results": {"notes": ["With 2% less and more volume (steps of 0.02 in ln V), and the shape and atoms relaxed, the pressure changes by +0.59 and −0.49 GPa, which is a bulk modulus of 26.9 GPa. Each 1% of volume changes a by 0.35%, b by 0.53% and c by 0.12%.", "The r²SCAN gap changes by +14 meV when squeezed and by −7 meV when stretched, so dE/d ln V is −0.55 eV and dE/dP is 20.4 meV per GPa. The two sides differ, so that slope is rough.", "The least direct gap changes by +23 meV when squeezed and by −16 meV when stretched, so its dE/d ln V is −0.99 eV and its dE/dP is 36.8 meV per GPa.", "Its elastic constants didn't settle whether the structure is mechanically stable, and these results are for it with its symmetry kept.", "A slope of under 1 eV in the volume is within the method's error, so even its sign is unsure.", "The remaining notes are on the crystal's structure and ground state.", "The crystal's relaxation began in space group Pc with 16 atoms in the primitive cell, and ended within 0.03 Å of the higher symmetry of space group Pna2_1."]}, "run_times": {"this_property": ["r²SCAN relaxation in a fixed cell, 8 runs (16 atoms, 200 k-points): from 8 s (1 step) to 32 s (5 steps) on 16 vCPUs (AMD EPYC), summing to 3.3 min.", "r²SCAN single point with band energies, 3 runs (16 atoms, 48 k-points, bands at 43 k-points): 19 to 21 s each on 4 vCPUs (AMD EPYC), summing to 60 s.", "Together these used 56 vCPU-minutes."]}}